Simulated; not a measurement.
{"material": "amorphous SiO₂/largely crystalline HfO₂ with an oxide layer of 50% Ac and 50% Hg", "family": "dipole layers between amorphous silica and largely crystalline hafnia", "design": {"dopant": "Hg", "codopant": "Ac", "share": 50}, "added_cations_1e14_per_cm2": {"Ac": 3.63, "Hg": 3.63}, "method": "Learned potentials made this structure. NEP89 quenched the two films, and PET-MAD relaxed them, and then, with every mass set to 25 u, melted the middle of the stack at 5000 K, held it at 3200 K for 4.5 ps, cooled it to 1400 K in 9 ps and then to 100 K, and relaxed it. r²SCAN at 500 eV (PAW, Γ point, dipole correction) then relaxed it for up to 12 steps, towards 0.12 eV/Å. Atoms tagged 0 stayed where the potentials put them, and those tagged 2 moved as one body. The undoped stacks' and crystalline oxides' values were calculated beforehand in the DFT code, with the same PAW files. A threshold shift is the vacuum step of a blank, which is the same stack with a layer of HfO₂, less this stack's.", "check_against_measurements": "This method missed its check: for six elements, differences between mean shifts were 0.32 V off, where 0.25 was allowed and predicting no change gives 0.44. That supports a large change's direction, and not its size. The other quantities are unchecked. No measured shift was compared for Ac. No measured shift was compared for Hg.", "limits": "There is no silicon channel, gate metal or fixed charge, and the layer was put at the interface by hand. The potentials have no explicit long-range electrostatics. PET-MAD's energies favour large dipoles more than r²SCAN's do, so it probably exaggerates differences between layers. The slab's free faces can set its gap. The melt's height is fixed by an assumed volume for each oxide, which the added thickness mostly repeats.", "note": "This is one small glass. Its step scatters from glass to glass by 0.6 to 1.2 V, depending on the layer, so only the mean of many is a prediction. A state's shares are as the DFT code divides it among the atoms, and another division would give other shares.", "zero_of_the_shifts": "The blank only adds HfO₂ to HfO₂, which should shift nothing, yet its vacuum step lies 0.26 ± 0.05 V from that of the stack with no layer, for an unknown cause. So the zero of these shifts is unsure by about that much, and those from the blank were mostly more negative than the measured ones.", "r2SCAN": {"vacuum_step_hafnia_less_silica_eV": -0.413, "slab_gap_eV": 1.954, "highest_filled_state_shares": {"Si": 0.0, "O": 0.95, "Hf": 0.05, "Ac": 0.0, "Hg": 0.0}, "lowest_empty_state_shares": {"Si": 0.0, "O": 0.91, "Hf": 0.06, "Ac": 0.02, "Hg": 0.0}, "threshold_shift_V": -1.439, "largest_force_left_eV_per_angstrom": 2.534, "dopants": {"Ac": {"effective_coordination_number": 5.79, "oxygen_bond_angstrom": 2.562, "share_of_its_oxygens_on_Si": 0.29, "share_of_its_oxygens_on_Hf": 0.79}, "Hg": {"effective_coordination_number": 2.93, "oxygen_bond_angstrom": 2.319, "share_of_its_oxygens_on_Si": 0.85, "share_of_its_oxygens_on_Hf": 0.23}}, "Si_O_Si_bridges": 42, "oxygens_on_one_Si": 12, "O_O_bonds": 0}, "structure_from_the_learned_potentials": {"cell_angstrom": [10.5, 10.5, 29.0], "elements": "Si Si Si O O O O O Si O O O O O O O O O Si O Si O O O Si O O O O O Si O Si O O Si Si O Si Si Si O O O Si O O O Si O O Si O Si Si O O O O O O O O Si O O O Si Si O Si Si Hf O O Hf Hf O Hf O O O O O O Hf O Hf O Hf Hf O O Hf Hf O O O O Hf O O Hf O O O O Hf Hf Hf O Hf O O O O O Hf O O O O O Hf O Hf Hf O Hf O O O Hf O Hf O O O O O Hf O O O O O Ac O O O O Ac O Hg Hg Ac O O O Hg Hg Ac", "tags": "101000110010010110110100101010110101100011110110011011010001100101011000122122212221121222221212122211121121112211112121112121221111222221211121111111111111111111", "positions_angstrom": [[5.125, 9.543, 10.388], [5.356, 6.507, 5.634], [5.496, 1.647, 8.953], [4.18, 5.397, 5.473], [1.628, 4.806, 5.402], [1.114, 8.47, 7.568], [4.712, 2.553, 10.012], [1.25, 7.049, 12.284], [8.049, 5.33, 5.846], [6.78, 2.412, 8.299], [1.911, 4.48, 11.996], [6.089, 2.103, 5.782], [2.906, 4.525, 7.697], [4.246, 3.652, 12.376], [0.042, 10.028, 5.77], [3.105, 5.161, 14.333], [1.614, 10.304, 12.202], [6.75, 5.894, 5.041], [2.973, 5.577, 8.958], [5.717, 9.587, 11.883], [1.043, 8.726, 5.976], [5.444, 8.148, 9.572], [2.514, 9.02, 5.417], [9.442, 9.755, 8.102], [0.441, 1.633, 9.344], [4.476, 9.098, 7.32], [3.518, 9.653, 10.424], [7.927, 3.803, 6.354], [2.29, 2.817, 14.062], [8.487, 1.21, 6.551], [9.578, 4.071, 10.351], [0.284, 3.222, 9.668], [0.017, 8.71, 8.726], [1.506, 5.792, 16.566], [3.513, 2.834, 5.76], [2.886, 4.019, 13.177], [7.286, 3.111, 12.102], [0.571, 7.324, 5.316], [4.574, 1.642, 6.134], [4.758, 7.742, 8.154], [4.818, 3.9, 10.883], [9.84, 0.835, 10.214], [5.877, 0.227, 9.587], [6.374, 4.171, 11.224], [0.358, 5.767, 5.755], [8.797, 4.857, 9.179], [0.913, 9.119, 9.998], [5.62, 6.753, 7.217], [9.351, 6.058, 8.28], [1.641, 5.827, 9.821], [8.617, 3.082, 11.157], [4.083, 9.208, 5.74], [4.141, 5.095, 10.01], [8.159, 6.529, 16.451], [9.804, 0.37, 6.974], [9.664, 7.39, 9.122], [4.896, 7.964, 5.015], [0.142, 5.61, 7.375], [4.504, 1.344, 7.738], [6.68, 1.596, 12.112], [9.155, 7.486, 15.607], [0.369, 1.413, 7.678], [4.37, 0.25, 5.316], [1.135, 5.76, 11.387], [9.456, 5.36, 5.019], [1.899, 1.077, 9.822], [3.315, 7.041, 8.321], [1.996, 10.159, 10.641], [6.303, 0.218, 12.967], [8.207, 6.273, 7.166], [3.06, 4.377, 6.074], [7.349, 2.369, 6.763], [4.571, 5.515, 19.827], [9.946, 5.168, 23.929], [6.45, 7.975, 23.984], [5.295, 8.351, 17.424], [1.2, 9.126, 23.553], [9.948, 10.418, 23.93], [8.197, 3.876, 23.558], [3.846, 3.763, 19.607], [1.198, 7.656, 22.163], [1.196, 5.132, 21.971], [2.947, 5.169, 23.924], [6.194, 10.019, 16.544], [4.756, 6.281, 18.003], [2.948, 1.293, 22.454], [6.39, 9.186, 19.195], [8.2, 9.125, 23.558], [6.445, 2.726, 23.985], [6.447, 1.289, 22.46], [1.198, 3.876, 23.552], [8.196, 2.405, 22.171], [6.577, 1.036, 20.364], [2.949, 6.543, 22.454], [8.96, 3.382, 15.108], [4.706, 10.382, 21.972], [9.878, 6.233, 20.404], [2.949, 7.979, 23.98], [4.703, 5.133, 21.973], [4.698, 3.876, 23.555], [3.098, 0.646, 15.944], [2.966, 1.01, 20.309], [8.097, 10.14, 19.821], [8.199, 7.656, 22.168], [8.671, 6.38, 18.008], [8.415, 2.12, 16.6], [8.197, 5.129, 21.974], [9.778, 2.23, 18.252], [2.253, 9.562, 17.033], [5.072, 1.118, 16.098], [4.701, 7.657, 22.166], [9.946, 1.29, 22.457], [9.578, 1.55, 14.217], [1.33, 0.762, 18.198], [1.296, 8.599, 18.564], [6.472, 6.109, 20.312], [8.197, 10.38, 21.975], [8.271, 5.391, 19.725], [6.447, 5.166, 23.932], [8.992, 0.225, 18.16], [3.002, 6.543, 20.351], [8.59, 3.594, 19.092], [1.196, 10.382, 21.97], [2.702, 2.475, 18.628], [9.951, 7.978, 23.981], [4.827, 0.178, 19.708], [4.702, 9.126, 23.555], [1.196, 2.405, 22.163], [0.79, 10.117, 19.868], [0.971, 3.446, 18.912], [3.156, 3.492, 16.925], [0.825, 9.33, 15.652], [6.449, 6.54, 22.458], [4.699, 2.407, 22.165], [9.947, 6.541, 22.456], [6.448, 10.416, 23.933], [2.949, 10.419, 23.923], [10.088, 5.251, 11.324], [2.946, 2.729, 23.978], [7.888, 5.019, 15.898], [1.59, 3.959, 15.708], [9.938, 1.166, 20.287], [9.948, 2.728, 23.982], [9.698, 9.015, 20.213], [3.647, 8.298, 16.242], [7.649, 3.643, 13.544], [5.125, 4.995, 15.897], [10.486, 4.654, 14.581], [5.174, 0.545, 14.061], [6.663, 7.196, 16.404], [0.191, 2.861, 16.507], [1.134, 6.129, 18.878], [7.627, 10.046, 13.584], [6.076, 6.654, 12.81], [2.51, 0.365, 13.956], [8.781, 10.233, 15.731], [3.867, 9.334, 18.57], [4.573, 1.403, 18.147], [5.755, 2.863, 15.74], [8.602, 7.884, 12.402], [9.794, 1.052, 12.27], [0.884, 7.096, 14.644]]}, "structure_after_r2SCAN": {"cell_angstrom": [10.5, 10.5, 29.0], "elements": "Si Si Si O O O O O Si O O O O O O O O O Si O Si O O O Si O O O O O Si O Si O O Si Si O Si Si Si O O O Si O O O Si O O Si O Si Si O O O O O O O O Si O O O Si Si O Si Si Hf O O Hf Hf O Hf O O O O O O Hf O Hf O Hf Hf O O Hf Hf O O O O Hf O O Hf O O O O Hf Hf Hf O Hf O O O O O Hf O O O O O Hf O Hf Hf O Hf O O O Hf O Hf O O O O O Hf O O O O O Ac O O O O Ac O Hg Hg Ac O O O Hg Hg Ac", "tags": "101000110010010110110100101010110101100011110110011011010001100101011000122122212221121222221212122211121121112211112121112121221111222221211121111111111111111111", "positions_angstrom": [[5.2, 9.5, 10.381], [5.356, 6.507, 5.634], [5.524, 1.59, 8.929], [4.18, 5.397, 5.473], [1.628, 4.806, 5.402], [1.114, 8.47, 7.568], [4.699, 2.435, 10.008], [0.657, 7.256, 12.213], [8.049, 5.33, 5.846], [6.78, 2.412, 8.299], [1.985, 5.06, 12.409], [6.089, 2.103, 5.782], [2.906, 4.525, 7.697], [4.036, 3.507, 12.254], [0.042, 10.028, 5.77], [3.511, 5.093, 14.435], [1.79, 10.338, 12.183], [6.75, 5.894, 5.041], [2.949, 5.582, 8.961], [5.832, 9.522, 11.865], [1.043, 8.726, 5.976], [5.485, 8.096, 9.57], [2.514, 9.02, 5.417], [9.442, 9.755, 8.102], [0.526, 1.622, 9.305], [4.476, 9.098, 7.32], [3.592, 9.607, 10.409], [7.927, 3.803, 6.354], [2.242, 2.844, 14.067], [8.487, 1.21, 6.551], [9.61, 4.0, 10.29], [0.364, 3.215, 9.637], [0.017, 8.71, 8.726], [1.851, 5.49, 16.688], [3.513, 2.834, 5.76], [2.935, 4.08, 13.306], [7.329, 3.016, 12.017], [0.571, 7.324, 5.316], [4.574, 1.642, 6.134], [4.758, 7.742, 8.154], [4.724, 3.793, 10.837], [9.919, 0.824, 10.16], [5.934, 0.171, 9.55], [6.279, 4.053, 11.242], [0.358, 5.767, 5.755], [8.819, 4.868, 9.193], [0.958, 9.123, 9.991], [5.62, 6.753, 7.217], [9.351, 6.058, 8.28], [1.652, 5.858, 9.918], [8.579, 3.011, 10.986], [4.083, 9.208, 5.74], [4.118, 5.033, 9.986], [8.371, 6.515, 16.207], [9.804, 0.37, 6.974], [9.686, 7.378, 9.145], [4.896, 7.964, 5.015], [0.142, 5.61, 7.375], [4.504, 1.344, 7.738], [6.888, 1.453, 12.011], [9.485, 7.336, 15.323], [0.369, 1.413, 7.678], [4.37, 0.25, 5.316], [0.97, 5.874, 11.418], [9.456, 5.36, 5.019], [1.979, 1.062, 9.779], [3.315, 7.041, 8.321], [2.081, 10.156, 10.609], [6.674, 0.046, 12.862], [8.207, 6.273, 7.166], [3.06, 4.377, 6.074], [7.349, 2.369, 6.763], [5.112, 5.43, 19.842], [10.454, 5.17, 23.862], [6.957, 7.977, 23.917], [5.682, 8.159, 17.419], [1.707, 9.128, 23.486], [10.456, 10.42, 23.863], [8.704, 3.877, 23.491], [4.058, 3.866, 19.319], [1.706, 7.658, 22.096], [1.704, 5.133, 21.904], [3.454, 5.17, 23.857], [6.588, 9.883, 16.564], [5.376, 6.155, 17.984], [3.456, 1.294, 22.387], [6.818, 9.015, 19.218], [8.707, 9.127, 23.49], [6.952, 2.727, 23.918], [6.954, 1.291, 22.392], [1.705, 3.878, 23.485], [8.703, 2.406, 22.104], [7.03, 0.973, 20.265], [3.456, 6.544, 22.387], [9.132, 3.395, 14.91], [5.214, 10.383, 21.905], [10.323, 6.353, 20.272], [3.456, 7.98, 23.913], [5.211, 5.134, 21.906], [5.206, 3.878, 23.488], [3.568, 0.296, 15.766], [3.489, 0.972, 20.239], [8.472, 10.036, 19.801], [8.706, 7.657, 22.101], [8.756, 6.447, 17.796], [8.333, 2.333, 16.51], [8.704, 5.13, 21.907], [10.128, 2.172, 18.437], [2.657, 9.332, 17.084], [5.482, 0.905, 16.128], [5.208, 7.658, 22.099], [10.453, 1.292, 22.39], [9.591, 1.536, 14.081], [1.863, 0.529, 18.152], [1.798, 8.378, 18.62], [6.97, 6.148, 20.261], [8.705, 10.381, 21.908], [8.726, 5.521, 19.628], [6.955, 5.168, 23.864], [9.125, 0.331, 18.086], [3.665, 6.603, 20.288], [9.107, 3.687, 19.082], [1.704, 10.383, 21.903], [3.264, 2.218, 18.546], [10.458, 7.979, 23.913], [5.314, 0.008, 19.74], [5.209, 9.128, 23.488], [1.703, 2.407, 22.096], [1.321, 9.961, 19.863], [1.455, 3.181, 18.431], [3.621, 2.976, 16.598], [1.162, 9.146, 15.725], [6.957, 6.541, 22.391], [5.206, 2.408, 22.098], [10.455, 6.542, 22.389], [6.956, 10.418, 23.866], [3.457, 10.42, 23.856], [10.081, 5.061, 11.408], [3.453, 2.73, 23.911], [8.095, 4.985, 15.706], [1.731, 3.651, 15.977], [10.501, 1.14, 20.157], [10.456, 2.729, 23.915], [10.156, 9.017, 20.065], [3.959, 7.953, 16.294], [7.727, 3.629, 13.421], [5.468, 4.855, 15.936], [10.743, 4.508, 14.753], [5.836, 0.492, 14.134], [6.886, 7.175, 15.997], [0.113, 2.401, 16.456], [1.79, 5.771, 19.106], [8.091, 9.762, 13.24], [7.306, 6.407, 11.806], [2.695, 0.294, 13.933], [9.298, 10.184, 15.746], [4.327, 9.253, 18.476], [5.045, 1.255, 18.134], [6.656, 2.595, 16.142], [9.276, 8.14, 12.421], [9.897, 1.079, 12.166], [1.401, 6.878, 14.805]]}, "run_times": ["melt and quench of 2 cells with the learned potential PET-MAD, 64 runs (162 atoms): 2,187 to 12,971 s each on 4 vCPUs (AMD EPYC, Intel Xeon).", "r²SCAN relaxation, 117 runs (162 atoms): 395 to 4,771 s each on 16 vCPUs (AMD EPYC, Intel Xeon).", "HSE06 single point (162 atoms): 1,364 s on 16 vCPUs (AMD EPYC)."]}